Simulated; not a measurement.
{"formula": "La5IrAg2", "space_group": "Pbam", "property": "electric field gradients and quadrupole couplings", "method": {"name": "r²SCAN", "program": "dft", "known_error": "These runs use's own PAW data, which differ from the ground state's."}, "notes": ["The gradients are for atoms at rest. Vzz is the tensor's principal value of largest size. A coupling is the size of eQVzz/h, for the isotope's tabulated quadrupole moment Q (Stone, IAEA, INDC(NDS)-0833, 2021). A site's number counts its element's sites in the structure's order.", "Spin–orbit coupling is left out, which can move the gradients at and beside Ir. In our tests it moved some heavy elements' by next to nothing, and Bi's in Bi₂Se₃ by over half.", "At La1, La2, La3 and Ag, a coarser mesh of k-points may change the gradient by up to a quarter, or by 0.04 × 10²¹ V/m² where it is small."], "caution": "Some of these results are doubtful; see the notes after them.", "values": {"sites": {"La1": {"Vzz_1e21_V_per_m2": 11.0, "asymmetry": 0.84, "isotope": "139La", "quadrupole_coupling_size_MHz": 54.7, "highest_NQR_line_MHz": 10.8}, "La2": {"Vzz_1e21_V_per_m2": 9.4, "asymmetry": 0.19, "isotope": "139La", "quadrupole_coupling_size_MHz": 46.8, "highest_NQR_line_MHz": 9.99}, "La3": {"Vzz_1e21_V_per_m2": -5.92, "asymmetry": 0.85, "isotope": "139La", "quadrupole_coupling_size_MHz": 29.5, "highest_NQR_line_MHz": 5.83}, "Ir": {"Vzz_1e21_V_per_m2": 47.5, "asymmetry": 0.01, "Vzz_axis": "towards a neighbouring La", "isotope": "191Ir", "quadrupole_coupling_size_MHz": 938, "highest_NQR_line_MHz": 469}, "Ag": {"Vzz_1e21_V_per_m2": 4.68, "asymmetry": 0.55}}}, "structure": {"cell": {"a": 8.209, "b": 12.103, "c": 4.875}, "sites": [["La", "2a", 0, 0, 0], ["La", "4g", 0.1499, 0.3005, 0], ["La", "4h", 0.1829, 0.578, 0.5], ["Ir", "2c", 0, 0.5, 0], ["Ag", "4h", 0.0733, 0.8362, 0.5]], "relaxed_in": "r²SCAN", "starting_structure": "a calculated one from the Alexandria database"}, "ground_state": {"method": "r²SCAN", "program": "dft", "energy_above_hull_meV_per_atom": 26, "magnetic_order": "none"}, "notes_on_the_results": {"notes": ["Among the atoms of Ir, Vzz lies along 2 different directions.", "By Löwdin's projections in the DFT code, Ir's d orbitals hold 7.97 electrons, and dxy + dx²−y² − (dxz + dyz)/2 − dz² is +0.10, with z along the axis of Vzz. These counts move charge from anions to cations, so they compare only between sites with like neighbours, and to about 0.03 electron. A positive imbalance makes Vzz more positive, but uneven p orbitals, which aren't counted, often outweigh it.", "The gradient at Ir is less sure than the known error says.", "Where the asymmetry is near 1, Vzz's sign and axis say little.", "The remaining notes are on the crystal's structure and ground state.", "The crystal lies 26 meV per atom above another structure of this formula, one built by analogy with a form of La₅IrSb₂, in space group Pnma."]}, "run_times": {"this_property": ["r²SCAN single point with electric field gradients (16 atoms, 384 k-points): 4.9 min on 4 vCPUs (Intel Xeon).", "r²SCAN single point with electric field gradients on a coarser k-mesh as a check (16 atoms, 192 k-points): 1.9 min on 4 vCPUs (Intel Xeon).", "r²SCAN single point (16 atoms, 192 k-points): 49 s on 16 vCPUs (Intel Xeon).", "Together these used 40 vCPU-minutes."]}}